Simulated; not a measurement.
{"formula": "CdInPuCl6", "space_group": "P-31c", "property": "Bader charges", "method": {"name": "r²SCAN+U (U = 1 eV on Pu), with Bader's analysis of the density", "program": "our DFT code", "known_error": "In our tests on over 100 crystals, our DFT code's and VASP's mean charges of an element differed by 0.01 e in the median, and by about 0.3 e at most, in perchlorates, where our DFT code's match a calculation with all the electrons."}, "notes": ["A Bader charge is not an oxidation state: in a salt it's usually smaller, and in an alloy it also counts how the atoms share the space.", "Our own script averages the atoms' charges, and gives any maximum of the density on a bond between two like atoms of a non-metal or metalloid to those atoms.", "The values leave out spin–orbit coupling.", "The remaining notes are on the crystal's structure and ground state.", "With spin–orbit coupling a gap in r²SCAN+U is usually too narrow, so it needn't be nearer the real one than the gap without.", "r²SCAN+U can choose the wrong magnetic order, or give one to a crystal that really has none."], "caution": "The crystal's structure or ground state is in some doubt; see the notes after the results.", "structure": {"cell": {"a": 7.016, "c": 13.581}, "sites": [["Cd", "2c", "1/3", "2/3", 0.25], ["In", "2b", 0, 0, 0], ["Pu", "2d", "2/3", "1/3", 0.25], ["Cl", "12i", 0.0106, 0.3726, 0.1385]], "relaxed_in": "r²SCAN+U (U = 1 eV on Pu)", "starting_structure": "a calculated one from the Alexandria database"}, "values": {"mean_charges_e": {"Cd": 1.23, "In": 0.85, "Pu": 2.07, "Cl": -0.69}, "mean_basin_volumes_Å3": {"Cd": 16.0, "In": 33.1, "Pu": 20.7, "Cl": 34.7}}, "ground_state": {"method": "r²SCAN+U", "program": "our DFT code", "energy_above_hull_meV_per_atom": 38, "magnetic_order": "ferromagnetic", "kind_of_order_is_decided_in_this_method": false}, "notes_on_the_results": {"notes": ["The basins leave out 4% of the cell, where the density is under 0.001 electrons per bohr³.", "The remaining notes are on the crystal's structure and ground state.", "The ground state's moments on plutonium are the spins alone, without the orbital moments that spin–orbit coupling brings. The real moments on plutonium, and their order, may be quite different, or they may vanish.", "The magnetic order is undecided, since the lowest states are too close to rank with confidence. The spins lie 7.0 Å or more apart and hardly couple, so they would be paramagnetic at all but the lowest temperatures.", "An order of the f orbitals strains the crystal by up to 0.3% and shifts atoms by up to 0.02 Å, which is averaged out in the structure that is given."]}, "run_times": {"this_property": ["Our DFT code, r²SCAN+U single point with Bader charges (18 atoms, 75 k-points, spin-polarised): 93 s on 16 vCPUs (Intel Xeon)."]}}